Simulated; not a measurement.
{"formula": "Ba2GdAmO6", "space_group": "Fm-3m", "property": "Bader charges", "method": {"name": "r²SCAN, with Bader's analysis of the density", "program": "our DFT code", "known_error": "In our tests on over 100 crystals, our DFT code's and VASP's mean charges of an element differed by 0.01 e in the median, and by about 0.3 e at most, in perchlorates, where our DFT code's match a calculation with all the electrons."}, "notes": ["A Bader charge is not an oxidation state: in a salt it's usually smaller, and in an alloy it also counts how the atoms share the space.", "Our own script averages the atoms' charges, and gives any maximum of the density on a bond between two like atoms of a non-metal or metalloid to those atoms.", "The values leave out spin–orbit coupling.", "The remaining notes are on the crystal's structure and ground state.", "Nearly all the compounds of Am from which the hull is built are copies of like elements' compounds, so a missing competing phase is likelier than usual.", "A partly filled 5f shell has several states in r²SCAN, and a calculation can end in one that is up to 0.1 eV per atom above the lowest, with another gap and another ranking of the magnetic orders. In our tests against measurement, r²SCAN bound trivalent americium too weakly, by about 0.8 eV for each Am atom, and tetravalent by 0.4. So it can make americium divalent where it really isn't.", "r²SCAN puts the filled 5f levels of americium too high and the empty ones too low, so the real gap may be much wider than r²SCAN's, as it was by 1.5 to 2 eV in our tests of three dioxides.", "With spin–orbit coupling a gap in r²SCAN is usually too narrow, so it needn't be nearer the real one than the gap without.", "r²SCAN can choose the wrong magnetic order, or give one to a crystal that really has none."], "caution": "The crystal's structure or ground state is in some doubt; see the notes after the results.", "structure": {"cell": {"a": 8.731}, "sites": [["Ba", "8c", 0.25, 0.25, 0.25], ["Gd", "4a", 0, 0, 0], ["Am", "4b", 0.5, 0.5, 0.5], ["O", "24e", 0.2575, 0, 0]], "relaxed_in": "r²SCAN", "starting_structure": "a guess, made by putting other elements into another crystal's structure, with its cell estimated from like compounds, by learned potentials and a fit to DFT's volumes"}, "values": {"mean_charges_e": {"Ba": 1.6, "Gd": 2.11, "Am": 2.4, "O": -1.28}, "mean_basin_volumes_Å3": {"Ba": 24.7, "Gd": 13.7, "Am": 13.9, "O": 14.9}}, "ground_state": {"method": "r²SCAN", "program": "our DFT code", "energy_above_hull_meV_per_atom": 0, "magnetic_order": "antiferromagnetic"}, "notes_on_the_results": {"notes": ["The remaining notes are on the crystal's structure and ground state.", "The ground state's moments on americium are the spins alone, without the orbital moments that spin–orbit coupling brings. The real moments on americium, and their order, may be quite different, or they may vanish."]}, "run_times": {"this_property": ["Our DFT code, r²SCAN single point with Bader charges (20 atoms, 108 k-points, spin-polarised): 34 s on 16 vCPUs (Intel Xeon)."]}}